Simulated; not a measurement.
{"formula": "La4P2Te", "space_group": "R-3m", "property": "plasma frequency and Fermi velocity", "method": {"name": "r²SCAN+rVV10", "program": "The DFT code and BoltzTraP2 26.3.1", "known_error": "In our tests on 28 metals, its plasma frequencies missed the measured ones by 13% in the median and were mostly too high, most of all in the magnets Fe and FeSn, at 1.7 and 2.6 times the measured."}, "notes": ["BoltzTraP2 interpolated the bands from 299 irreducible k-points. The sums over the Fermi surface are at 300 K, without spin–orbit coupling. The plasma frequency is Drude's, unscreened. All electrons are taken to have one mean free path λ, which isn't calculated. Correlations that make electrons heavier are left out.", "These are the figures of the magnetic order that is given, and can change much with that order.", "The remaining notes are on the crystal's structure and ground state.", "r²SCAN+rVV10 can give a metal moments that are too large, or that the real one lacks, and can choose the wrong order."], "caution": "The crystal's structure or ground state is in some doubt; see the notes after the results.", "values": {"plasma_frequency_eV": 2.73, "rms_fermi_velocity_1e5_m_per_s": 4.5, "resistivity_times_mean_free_path_1e-16_ohm_m2": 30.3, "lowest_plasma_frequency_eV": 1.81, "highest_plasma_frequency_eV": 3.09, "resistivity_times_mean_free_path_along_best_axis_1e-16_ohm_m2": 23.8, "resistivity_times_mean_free_path_along_worst_axis_1e-16_ohm_m2": 67.0, "spin_polarisation_of_current_percent": -35}, "structure": {"cell": {"a": 4.278, "c": 42.301}, "sites": [["La", "6c", 0, 0, 0.128], ["La", "6c", 0, 0, 0.2828], ["P", "6c", 0, 0, 0.4225], ["Te", "3a", 0, 0, 0]], "relaxed_in": "r²SCAN+rVV10", "starting_structure": "a calculated one from the Alexandria database"}, "ground_state": {"method": "r²SCAN+rVV10", "program": "dft", "energy_above_hull_meV_per_atom": 53, "magnetic_order": "ferromagnetic", "kind_of_order_is_decided_in_this_method": false}, "notes_on_the_results": {"notes": ["The plasma frequency is 3.09 eV in the ab plane and 1.81 along c, with a root mean square of 2.73.", "The resistivity times λ is 23.8 × 10⁻¹⁶ Ω m² in the ab plane and 67.0 along c, with a harmonic mean of 30.3.", "The mean plasma frequency is 1.55 eV for the majority spin and 2.25 eV for the minority spin, which add in squares. In these sums the two spins have 0.19 and 0.26 states per eV and atom, with root-mean-square velocities of 3.96 and 4.85 × 10⁵ m/s. With one relaxation time, the current's spin polarisation is 35%, in favour of the minority spin.", "The remaining notes are on the crystal's structure and ground state.", "The magnetic order is undecided, since the lowest states are too close to rank with confidence."]}, "run_times": {"this_property": ["r²SCAN+rVV10 single point with band energies, 5 runs (7 atoms, 512 k-points, spin-polarised): from 19 s (bands at 49 k-points) to 31 s (bands at 320 k-points) on 16 vCPUs (AMD EPYC), summing to 2.1 min.", "BoltzTraP2, band interpolation and Boltzmann transport, 3 runs (7 atoms): from 3 s (6 bands, 49 irreducible k-points) to 3 s (6 bands, 299 irreducible k-points) on 4 vCPUs (AMD EPYC), summing to 9 s.", "Together these used 34 vCPU-minutes."]}}